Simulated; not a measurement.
{"formula": "Cu3GeO4", "space_group": "Pmn2_1", "property": "phonon spectrum", "method": {"name": "harmonic phonons by finite displacements in r²SCAN", "program": "The DFT code for the forces and phonopy 4.13 for the interpolation, with our own scripts for the force constants and sums", "known_error": "In our tests on crystals that r²SCAN makes magnetic metals, the highest optical frequency at Γ, without any longitudinal shift, was typically 4% from the measured one and at worst 19% (12 crystals), but it gave a stable ferromagnet (hcp Co) a large imaginary mode in two programs."}, "notes": ["The force constants are from frozen waves at 8 distinct wavevectors, on a superlattice that is at least 10 Å across. The softest waves were calculated again with more k-points.", "The electrons are smeared by 0.15 eV, which weakens any anomaly that comes from the Fermi surface.", "The sums over the modes are given whether or not the crystal survives to each temperature, and leave out anharmonicity, thermal expansion, the electrons' part and the spins' part.", "The k-points can move a metal's low modes far: in our tests a denser mesh raised one by half in one metal, and made a large imaginary one real in another.", "The spectrum is that of this magnetic state, and weak moments that the real metal lacks could hide an instability.", "An instability that the Fermi surface causes between the calculated wavevectors could be missed, as could a weak one to a uniform strain.", "The Debye temperature is that of a Debye spectrum with the same mean frequency, and can lie far from the usual one, which rests on the sound waves.", "The dispersion's lines are in the reciprocal axes of the conventional cell, and run from Γ up to the wave that doubles the primitive cell. A point with * is interpolated, which is least sure for the lowest branches, and can make a real mode imaginary.", "Wavevectors q are in the reciprocal axes of the conventional cell.", "The remaining notes are on the crystal's structure and ground state.", "r²SCAN binds monovalent Cu in oxides too weakly against divalent Cu and the metal, by about 0.1 eV for each Cu atom in our test against measurement. So it makes Cu₂O unstable against CuO and Cu, though the real one is stable.", "Without a U, r²SCAN can turn an insulating oxide or halide with moments into a metal.", "r²SCAN can give a metal moments that are too large, or that the real one lacks, and can choose the wrong order."], "caution": "Some of these results are doubtful; see the notes after them.", "structure": {"cell": {"a": 6.423, "b": 5.471, "c": 5.244}, "sites": [["Cu", "2a", 0, 0.2342, 0], ["Cu", "4b", 0.2159, 0.6329, 0.0065], ["Ge", "2a", 0, 0.8781, 0.4553], ["O", "2a", 0, 0.1817, 0.5607], ["O", "2a", 0, 0.8695, 0.113], ["O", "4b", 0.2136, 0.709, 0.5709]], "relaxed_in": "r²SCAN", "starting_structure": "a calculated one from the Alexandria database"}, "values": {"has_imaginary_modes": false, "highest_frequency_cm-1": 762, "optical_frequencies_at_gamma_cm-1": [61, 65, 67, 80, 86, 92, 103, 104, 111, 115, 130, 130, 130, 133, 150, 176, 178, 199, 204, 211, 224, 251, 254, 261, 275, 315, 330, 338, 353, 401, 408, 412, 416, 436, 445, 461, 464, 616, 624, 695, 696, 701, 704, 752, 762], "frequencies_at_zone_boundary_cm-1": {"q = (0, 1/2, 0)": [20, 61, 65, 73, 81, 81, 89, 93, 95, 95, 96, 104, 109, 119, 125, 126, 144, 155, 165, 178, 191, 203, 204, 235, 236, 257, 263, 289, 326, 344, 346, 364, 392, 396, 398, 418, 446, 454, 457, 472, 617, 620, 695, 698, 702, 708, 756, 758], "q = (1/2, 0, 0)": [42, 42, 70, 70, 82, 82, 86, 86, 105, 105, 112, 112, 118, 118, 132, 132, 175, 175, 186, 186, 199, 199, 219, 219, 245, 245, 277, 277, 320, 320, 328, 328, 388, 388, 409, 409, 432, 432, 484, 484, 621, 621, 699, 699, 710, 710, 758, 758], "q = (0, 0, 1/2)": [44, 44, 47, 47, 82, 82, 85, 85, 92, 92, 110, 110, 125, 125, 133, 133, 140, 140, 182, 182, 186, 186, 214, 214, 251, 251, 269, 269, 332, 332, 345, 345, 408, 408, 412, 412, 452, 452, 455, 455, 625, 625, 696, 696, 703, 703, 757, 757], "q = (1/2, 1/2, 0)": [49, 49, 65, 65, 80, 80, 89, 89, 102, 102, 119, 119, 126, 126, 143, 143, 164, 164, 184, 184, 196, 196, 225, 225, 244, 244, 278, 278, 315, 315, 343, 343, 378, 378, 401, 401, 447, 447, 481, 481, 621, 621, 699, 699, 712, 712, 757, 757], "q = (1/2, 1/2, 1/2)": [68, 68, 75, 75, 83, 83, 86, 86, 100, 100, 114, 114, 126, 126, 141, 141, 172, 172, 188, 188, 198, 198, 222, 222, 246, 246, 280, 280, 316, 316, 338, 338, 387, 387, 400, 400, 449, 449, 483, 483, 627, 627, 699, 699, 712, 712, 756, 756], "q = (1/2, 0, 1/2)": [68, 68, 72, 72, 82, 82, 93, 93, 101, 101, 107, 107, 128, 128, 133, 133, 172, 172, 184, 184, 200, 200, 216, 216, 243, 243, 272, 272, 321, 321, 334, 334, 395, 395, 406, 406, 437, 437, 484, 484, 625, 625, 699, 699, 710, 710, 758, 758], "q = (0, 1/2, 1/2)": [72, 72, 75, 75, 83, 83, 86, 86, 89, 89, 110, 110, 110, 110, 117, 117, 152, 152, 184, 184, 191, 191, 223, 223, 245, 245, 273, 273, 338, 338, 363, 363, 396, 396, 406, 406, 450, 450, 468, 468, 624, 624, 697, 697, 706, 706, 757, 757]}, "dispersion_cm-1": {"(ζ, 0, 0)": {"ζ = 0": [0, 0, 0, 61, 65, 67, 80, 86, 92, 103, 104, 111, 115, 130, 130, 130, 133, 150, 176, 179, 199, 204, 211, 224, 251, 254, 261, 275, 315, 330, 338, 353, 401, 408, 412, 416, 436, 445, 461, 464, 616, 624, 695, 696, 701, 704, 752, 762], "ζ = 1/4*": [20, 39, 59, 69, 76, 77, 86, 86, 91, 102, 113, 118, 120, 126, 129, 135, 142, 146, 178, 181, 199, 202, 221, 221, 246, 251, 270, 281, 319, 322, 337, 344, 389, 397, 402, 422, 433, 434, 476, 477, 617, 623, 697, 697, 706, 707, 754, 761], "ζ = 1/2": [42, 42, 70, 70, 82, 82, 86, 86, 105, 105, 112, 112, 118, 118, 132, 132, 175, 175, 186, 186, 199, 199, 219, 219, 245, 245, 277, 277, 320, 320, 328, 328, 388, 388, 409, 409, 432, 432, 484, 484, 621, 621, 699, 699, 710, 710, 758, 758]}, "(0, ζ, 0)": {"ζ = 0": [0, 0, 0, 61, 65, 67, 80, 86, 92, 103, 104, 111, 115, 130, 130, 130, 133, 150, 176, 179, 199, 204, 211, 224, 251, 254, 261, 275, 315, 330, 338, 353, 401, 408, 412, 416, 436, 445, 461, 464, 616, 624, 695, 696, 701, 704, 752, 762], "ζ = 1/4*": [13, 42, 64, 67, 82, 84, 86, 88, 90, 97, 107, 109, 112, 119, 121, 127, 130, 142, 180, 190, 194, 203, 205, 225, 243, 253, 261, 280, 328, 332, 349, 352, 396, 401, 406, 417, 445, 448, 459, 466, 616, 623, 695, 697, 702, 706, 754, 761], "ζ = 1/2": [20, 61, 65, 73, 81, 81, 89, 93, 95, 95, 96, 104, 109, 119, 125, 126, 144, 155, 165, 178, 191, 203, 204, 235, 236, 257, 263, 289, 326, 344, 346, 364, 392, 396, 398, 418, 446, 454, 457, 472, 617, 620, 695, 698, 702, 708, 756, 758]}, "(0, 0, ζ)": {"ζ = 0": [0, 0, 0, 61, 65, 67, 80, 86, 92, 103, 104, 111, 115, 130, 130, 130, 133, 150, 176, 179, 199, 204, 211, 224, 251, 254, 261, 275, 315, 330, 338, 353, 401, 408, 412, 416, 436, 445, 461, 464, 616, 624, 695, 696, 701, 704, 752, 762], "ζ = 1/4*": [21, 26, 55, 58, 65, 77, 80, 88, 89, 97, 105, 114, 116, 131, 132, 134, 134, 146, 179, 180, 193, 194, 211, 220, 249, 253, 265, 273, 321, 335, 337, 352, 404, 409, 411, 414, 442, 448, 459, 462, 620, 626, 696, 696, 702, 704, 753, 760], "ζ = 1/2": [44, 44, 47, 47, 82, 82, 85, 85, 92, 92, 110, 110, 125, 125, 133, 133, 140, 140, 182, 182, 186, 186, 214, 214, 251, 251, 269, 269, 332, 332, 345, 345, 408, 408, 412, 412, 452, 452, 455, 455, 625, 625, 696, 696, 703, 703, 757, 757]}}, "density_of_states": {"bin_width_cm-1": 40, "percent_of_modes": [1, 9, 16, 10, 9, 5, 7, 2, 7, 4, 5, 6, 1, 0, 0, 4, 0, 8, 4, 0]}, "mean_frequency_cm-1": 300, "mean_frequency_by_element_cm-1": {"Cu": 140, "Ge": 278, "O": 425}, "debye_temperature_of_the_mean_frequency_K": 575, "widest_gap_cm-1": 132, "branch_groups": [{"branches": 28, "range_cm-1": [0, 289], "kinetic_energy_percent": {"Cu": 60, "O": 26, "Ge": 14}}, {"branches": 4, "range_cm-1": [315, 365], "kinetic_energy_percent": {"O": 71, "Ge": 20}}, {"branches": 4, "range_cm-1": [378, 422], "kinetic_energy_percent": {"O": 84, "Cu": 11}}, {"branches": 4, "range_cm-1": [432, 484], "kinetic_energy_percent": {"O": 85, "Cu": 11}}, {"branches": 2, "range_cm-1": [616, 627], "kinetic_energy_percent": {"O": 85, "Ge": 15}}, {"branches": 4, "range_cm-1": [695, 712], "kinetic_energy_percent": {"O": 85, "Ge": 14}}, {"branches": 2, "range_cm-1": [752, 762], "kinetic_energy_percent": {"O": 94}}], "zero_point_energy_meV_per_atom": 55.8, "vibrational_free_energy_meV_per_atom": {"50 K": 55, "100 K": 52, "200 K": 39, "298 K": 16, "600 K": -90, "1000 K": -288}, "vibrational_entropy_J_per_K_mol_atoms": {"50 K": 2.8, "100 K": 8.4, "200 K": 18.1, "298 K": 25.6, "600 K": 41.0, "1000 K": 53.3}, "isochoric_heat_capacity_J_per_K_mol_atoms": {"50 K": 5.4, "100 K": 10.9, "200 K": 17.1, "298 K": 20.2, "600 K": 23.5, "1000 K": 24.4}, "isochoric_specific_heat_at_298_K_J_per_g_K": 0.495, "mean_on_site_force_constant_N_per_m": {"Cu": 108, "Ge": 503, "O": 209}, "rms_displacement_along_one_axis_at_298_K_Å": {"Cu": 0.117, "Ge": 0.086, "O": 0.103}, "rms_displacement_along_one_axis_at_0_K_Å": {"Cu": 0.05, "Ge": 0.038, "O": 0.06}, "rms_displacement_by_axis_at_298_K_Å": {"Cu": {"a": 0.101, "b": 0.099, "c": 0.144}, "Ge": {"a": 0.074, "b": 0.075, "c": 0.106}, "O": {"a": 0.09, "b": 0.091, "c": 0.125}}}, "ground_state": {"method": "r²SCAN", "program": "dft", "energy_above_hull_meV_per_atom": 117, "magnetic_order": "ferromagnetic", "kind_of_order_is_decided_in_this_method": false}, "notes_on_the_results": {"notes": ["The zone's boundary is listed only where a wave doubles the cell. The softest mode there has 52% of its kinetic energy on Cu, 27% on Ge and 21% on O, and moves the atoms mostly along c.", "It's calculated as a metal, without LO–TO splitting, so if the real crystal has a gap, the top of each band of modes may be too low.", "The forces are those of its calculated ferromagnetic order at 0 K.", "The remaining notes are on the crystal's structure and ground state.", "The magnetic order is undecided, since the lowest states are too close to rank with confidence."]}, "run_times": {"this_property": ["r²SCAN single point, 134 runs (spin-polarised): from 30 s (16 atoms, 256 k-points) to 6.9 min (32 atoms, 384 k-points) on 16 vCPUs, summing to 4.2 h.", "phonopy, phonon spectrum and thermal properties from given force constants (16 atoms): 2 s on 4 vCPUs (AMD EPYC).", "phonopy, phonon density of states from given force constants (16 atoms): 2 s on 4 vCPUs (AMD EPYC).", "phonopy, phonon dispersion from given force constants (16 atoms): 2 s on 4 vCPUs (AMD EPYC).", "Together these used 68 vCPU-hours."]}}